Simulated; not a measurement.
{"molecule": "TaFCl4", "what": "The cross section and rate for the ionisation of tetrachlorofluorotantalum by electrons, with its polarisability, in the gas", "formula": "Cl4FTa", "about": "Each species is calculated as one molecule in vacuum, in its lowest form found. Molecules are chosen to fill series, and some have never been made.", "series": ["The ions of MFCl4, in the gas", "The ions of TaCl4X, in the gas", "The ions of TaF₅₋ₙClₙ, in the gas", "The ions of TaFClₙ, in the gas"], "method": {"structure": "The lowest form found of the neutral, a singlet, from starts that the learned potential OrbMol-v2 proposed. It was relaxed in ωB97X-D3(BJ), in PySCF.", "cross_section": "The binary-encounter-Bethe (BEB) model of Kim and Rudd (Phys. Rev. A 50, 3954), a formula with no fitted constant, on the binding and kinetic energies of Hartree–Fock orbitals from PySCF 2.15.1. Those are in def2-TZVP. The level with the largest share (94%) of the orbital that ωB97X-D3(BJ)'s ion lacks is moved to ωB97M-V's vertical ionisation energy, as is any that lies above that, and the others keep Hartree–Fock's energies, which are often too deep. The rates depend strongly on those levels, so they're rougher than the peak. It's the total over all the ions that a collision gives, but leaves out excitation followed by autoionisation. Orbitals of like energies are listed together. Atoms beyond Ne have that basis uncontracted, and SBKJC core potentials, after Huo and Kim (Chem. Phys. Lett. 319, 576). Ionisation from those cores is left out.", "on_G₀W₀'s_levels": "The same sum, on ωB97X-D3(BJ)'s orbitals in that basis, with their binding energies from PySCF's G₀W₀ (density-fitted, by analytic continuation), and with no level moved. Each estimates a band of the photoelectron spectrum, without spin–orbit coupling, though beyond about 20 eV a real band often breaks up into satellites. Levels that DFT puts deeper than 40 eV only keep DFT's energies, and are marked so. A level's make-up is Löwdin's, in the free atoms' orbitals.", "dipole_and_polarisability": "ωB97M-V without its VV10 term, in PySCF, with all electrons in x2c-TZVPPall and diffuse functions. The polarisability is the electronic part alone, from the dipole in small static fields."}, "checks_against_measurements": ["On 1 measured peak cross section of a transition metal's compound, BEB on Hartree–Fock's levels is off by 0.30 Å² (2.0%), but that is too few to judge. BEB on G₀W₀'s levels is off by 9.7%.", "The rates, and the cross sections away from the peak, aren't checked.", "On 23 measured first photoelectron bands of transition metals' compounds (mostly closed shells), G₀W₀ is off by a mean of 0.25 eV (2.6%) and at most 0.7 eV, which passes the limit of 5% that was set beforehand. Their deeper levels aren't checked.", "On 16 measured polarisabilities (of hydrides, halides, three metallocenes and OsO4), ωB97M-V is off by a mean of 0.31 Å³ (3.6%), which passes the limit of 6% that was set beforehand, as do its trends. It had no case like this one, so this counts as unchecked."], "vertical_ionisation_energy_eV": {"ωB97M-V": 11.54, "PBE0-D3(BJ)": 11.22, "r²SCAN-D4": 10.96, "B2GP-PLYP-D3(BJ)": 11.47, "CCSD(T)": 11.55}, "Hartree–Fock_orbitals_[binding_eV,kinetic_eV,electrons]": [[12.6, 25.2, 4, "moved to the ionisation energy"], [13.5, 23.6, 2], [13.5, 27.2, 2], [14.0, 27.3, 4], [14.7, 24.1, 4], [14.9, 28.9, 2], [15.7, 26.6, 4], [16.4, 24.3, 2], [18.5, 73.9, 4], [19.4, 77.0, 2], [30.2, 16.3, 6], [30.9, 14.8, 2], [42.6, 105.6, 2], [54.3, 46.9, 6], [93.3, 36.2, 2], [715.7, 1013.4, 2]], "BEB_cross_section_Å²": {"12 eV": 0.0961, "15 eV": 1.12, "20 eV": 4.77, "30 eV": 10.1, "50 eV": 14.6, "70 eV": 15.7, "100 eV": 15.5, "200 eV": 12.5, "500 eV": 7.39, "1000 eV": 4.5}, "its_peak": {"eV": 78, "Å²": 15.8}, "BEB_rate_coefficient_for_Maxwellian_electrons_m³_per_s": {"kT = 2 eV": {"value": 1.7e-16, "with_the_methods'_highest_and_lowest_ionisation_energies": [1.7e-16, 2.1e-16]}, "kT = 3 eV": {"value": 1.9e-15, "with_the_methods'_highest_and_lowest_ionisation_energies": [1.9e-15, 2.2e-15]}, "kT = 5 eV": {"value": 1.6e-14, "with_the_methods'_highest_and_lowest_ionisation_energies": [1.6e-14, 1.7e-14]}, "kT = 10 eV": {"value": 9.7e-14, "with_the_methods'_highest_and_lowest_ionisation_energies": [9.7e-14, 1e-13]}}, "on_G₀W₀'s_levels": {"G₀W₀_levels_[binding_eV,kinetic_eV,electrons,make-up]": [[11.7, 25.7, 4, "99% Cl 3p"], [12.5, 29.6, 2, "91% Cl 3p"], [12.6, 24.0, 2, "99% Cl 3p"], [12.9, 33.2, 4, "85% Cl 3p"], [13.5, 26.8, 4, "83% Cl 3p"], [13.6, 31.4, 2, "84% Cl 3p"], [14.4, 27.0, 4, "71% Cl 3p, 24% Ta 5d"], [15.0, 24.6, 2, "79% Cl 3p"], [15.9, 66.5, 4, "72% F 2p"], [16.7, 74.1, 2, "74% F 2p"], [25.2, 16.3, 6, "91% Cl 3s"], [25.9, 15.0, 2, "83% Cl 3s"], [36.2, 107.2, 2, "89% F 2s"], [48.8, 46.6, 6, "97% Ta 5p", "DFT's"], [83.3, 36.6, 2, "98% Ta 5s", "DFT's"], [674.2, 1012.9, 2, "100% F 1s", "DFT's"]], "BEB_cross_section_Å²": {"12 eV": 0.0553, "15 eV": 1.76, "20 eV": 6.16, "30 eV": 12.1, "50 eV": 17.0, "70 eV": 18.1, "100 eV": 17.6, "200 eV": 14.1, "500 eV": 8.27, "1000 eV": 5.01}, "its_peak": {"eV": 75, "Å²": 18.1}, "BEB_rate_coefficient_for_Maxwellian_electrons_m³_per_s": {"kT = 2 eV": 2.3e-16, "kT = 3 eV": 2.6e-15, "kT = 5 eV": 2e-14, "kT = 10 eV": 1.2e-13}, "agreement": "Its first level, at 11.72 eV, is 1% above ωB97M-V's vertical ionisation energy without its spin–orbit shift. Its peak is 15% above that on Hartree–Fock's levels, and its rate at kT = 3 eV is 33% above theirs."}, "in_ωB97M-V": {"dipole_moment_D": 0.13, "mean_polarisability_Å³": 14.8}, "atoms_in_ωB97X-D3(BJ)_Å": "Ta 0.000 0.000 0.000; F 0.640 0.228 -1.747; Cl -2.109 -0.065 -0.833; Cl -0.792 -0.282 2.154; Cl 1.221 -1.906 0.145; Cl 0.940 1.988 0.556", "run_times": ["ωB97X-D3(BJ) relaxations of a neutral species, with its vibrations, and its single points in four functionals and with spin–orbit coupling, and its ions at that structure, its Hartree–Fock orbitals and its dipole in small fields, in PySCF (6 atoms): 721 s on 8 vCPUs (AMD EPYC).", "ωB97X-D3(BJ) single points of a neutral and its cation, with the neutral's Hartree–Fock orbitals and G0W0 levels, in PySCF (6 atoms): 89 s on 8 vCPUs (Intel Xeon)."]}